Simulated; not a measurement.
{"material": "amorphous Sb₄₅Ge₁₈S₃₁Se₆", "family": "infrared chalcogenide glasses", "design": {"base": "Sb", "second": "S", "second_percent": 31, "third": "Ge", "third_percent": 18, "fourth": "Se", "fourth_percent": 6}, "nominal_atomic_percent": {"Ge": 18.0, "S": 31.0, "Sb": 45.0, "Se": 6.0}, "method": "One cell of this glass, which learned potentials quenched from the melt and DFT then relaxed. One cell's values scatter about the glass's. The melts were cooled under a load, which was chosen to bring six trial glasses near their measured densities. So fast a quench leaves more disorder than a real glass has, and the composition may really crystallise or unmix. VASP then calculated the cells in r²SCAN+rVV10 at one k-point, without spin. A cell counts as relaxed if no force is over 0.15 eV/Å. A learned potential proposes how the ions follow a strain or a field, and directions in which it slides are pinned. That can leave one cell's modulus a fifth too high. The moduli are Voigt's averages, an upper bound. Neighbours are counted within 0.4 Å of the sum of their covalent radii but not across four-membered rings, and their means are over the atoms. The mean bond length averages each kind of bond's median. The formation energy is from the elements' crystals and molecules, whose runs had their own cutoff and k-meshes, with no correction. The electrons' responses are plain r²SCAN's. The spectrum is of independent electrons on a finer mesh, with the empty bands raised by HSE06's shift. Tauc's line is fitted where α is 100,000 to 400,000 per cm. The index is at 1550 nm, from that spectrum alone. The index leaves out the defects' absorption, below the Tauc gap or under 0.25 eV in r²SCAN. A nearly gapless cell's index can be a fifth from the others'.", "check_against_measurements": {"summary": "Against measurements on chalcogenide films and glasses, this method's mean error, and its root-mean-square error in a change, were: density 3% low and 4% (32 cases, and 1 with no value); Young's modulus 14% low and 20% (32 cases); index 7% high and 11% (18 cases); dielectric constant κ 4% high and 24% (8 cases, and 2 with no value); Tauc gap 22% low and 29% (27 cases). Over amorphous materials of all sorts, they were 1% high and 2% for 50 bond lengths, and 1% high and 13% for 53 coordination numbers. Between like materials the Tauc gap did no better than predicting no change. There were too few cases to judge dielectric constant κ. No formation energy or thermal conductivity was compared.", "properties": {"density": {"bar": "met", "least_change_taken_as_resolved": "10%"}, "Young's modulus": {"bar": "missed, with an error in a change of 20%, against a bar of 13% and 44% for predicting no change", "least_change_taken_as_resolved": "22%"}, "refractive index": {"bar": "missed, with an error in a change of 11%, against a bar of 3.5% and 22% for predicting no change", "least_change_taken_as_resolved": "13%"}, "mean bond length": {"bar": "missed, with an error in a change of 2.7% among films, against a bar of 2% and 22% for predicting no change", "least_change_taken_as_resolved": "4%"}, "mean coordination number": {"bar": "missed, with an error in a change of 13% (15% among films), against a bar of 10% and 69% for predicting no change", "least_change_taken_as_resolved": "17%"}}, "failed": {"Tauc gap, between like materials": "an error in a change of 29%, against a bar of 9% and 24% for predicting no change"}}, "atoms_in_the_cell": {"Ge": 18, "S": 32, "Sb": 46, "Se": 6}, "density_g_per_cm3": 4.687, "youngs_modulus_gpa": 23.88, "mean_coordination": 2.824, "mean_bond_length_angstrom": 2.58, "formation_energy_ev_per_atom": -0.067, "refractive_index": 3.979, "tauc_gap_ev": 0.813, "bulk_modulus_gpa": 18.809, "shear_modulus_gpa": 9.267, "hse06_gap_between_levels_at_gamma_ev": 0.615, "failures": ["It gave no response to a field. The electrons didn't reach self-consistency."], "structure_from_the_learned_potential": {"cubic_cell_side_angstrom": 14.257, "positions_angstrom": {"Ge": [[9.494, 5.377, 13.763], [7.171, 7.45, 0.805], [3.266, 6.73, 2.967], [11.183, 5.207, 2.741], [3.493, 12.675, 1.349], [1.481, 5.256, 12.126], [6.056, 9.888, 8.828], [0.987, 11.316, 13.596], [12.243, 5.953, 11.742], [9.658, 4.877, 4.598], [10.268, 11.859, 5.695], [6.767, 4.032, 9.618], [3.865, 6.686, 0.568], [12.725, 9.44, 12.161], [9.494, 2.013, 2.259], [5.554, 14.089, 3.734], [5.706, 1.179, 8.82], [4.627, 2.954, 11.923]], "S": [[4.91, 4.727, 0.297], [1.038, 4.649, 1.733], [5.968, 9.803, 6.594], [2.155, 14.017, 2.544], [10.681, 6.512, 1.018], [5.165, 12.1, 2.698], [7.728, 13.454, 7.685], [7.761, 14.099, 3.98], [10.667, 4.378, 12.186], [6.101, 6.584, 7.582], [11.205, 7.834, 12.416], [1.554, 8.155, 3.103], [5.235, 8.454, 0.337], [6.323, 3.173, 7.593], [13.736, 5.087, 13.171], [1.651, 11.013, 11.539], [5.057, 7.601, 4.016], [7.151, 2.012, 10.563], [8.608, 5.302, 9.741], [5.226, 1.818, 2.791], [5.159, 4.965, 10.819], [8.436, 3.1, 4.042], [2.51, 10.756, 0.899], [0.63, 13.501, 13.519], [8.241, 6.634, 4.628], [4.394, 13.797, 5.63], [8.373, 8.961, 1.895], [11.188, 11.0, 11.67], [12.835, 6.441, 3.589], [13.567, 9.966, 14.219], [3.648, 2.295, 9.824], [2.441, 3.428, 12.859]], "Sb": [[13.575, 3.204, 6.588], [2.325, 4.404, 3.792], [10.942, 10.453, 7.876], [10.583, 11.787, 0.151], [12.876, 1.101, 8.645], [1.568, 14.038, 8.002], [7.929, 13.04, 11.399], [14.182, 2.118, 10.945], [0.95, 4.653, 9.547], [12.985, 6.46, 9.233], [13.608, 11.588, 3.359], [2.276, 0.42, 10.686], [7.861, 11.139, 0.859], [11.066, 0.094, 5.266], [13.691, 13.262, 5.749], [9.192, 14.169, 13.716], [11.567, 8.315, 5.953], [10.008, 13.196, 9.383], [3.015, 5.431, 7.561], [2.775, 11.496, 8.417], [2.596, 8.2, 8.176], [7.62, 12.198, 5.636], [5.297, 12.291, 9.703], [0.014, 6.904, 1.598], [8.511, 6.937, 7.901], [13.846, 10.811, 8.362], [11.638, 0.965, 12.564], [3.226, 1.647, 1.347], [10.21, 1.79, 9.558], [11.667, 13.427, 2.293], [11.109, 10.219, 3.776], [0.11, 8.944, 6.228], [13.421, 0.728, 0.595], [0.495, 1.435, 4.585], [6.009, 5.662, 5.295], [6.681, 5.07, 1.985], [7.577, 10.342, 12.318], [10.839, 4.292, 6.893], [0.732, 5.727, 5.841], [12.562, 13.027, 10.913], [4.659, 8.244, 10.312], [0.281, 8.795, 10.355], [9.218, 1.872, 6.884], [3.591, 10.016, 6.084], [4.603, 10.652, 11.991], [2.992, 1.516, 6.208]], "Se": [[8.23, 3.554, 0.441], [7.925, 6.878, 12.871], [8.332, 9.245, 9.252], [2.371, 7.294, 13.073], [4.296, 14.151, 13.936], [11.77, 2.988, 2.258]]}}, "structure_relaxed_by_dft": {"cubic_cell_side_angstrom": 14.389, "positions_angstrom": {"Ge": [[9.443, 5.516, 13.882], [7.096, 7.592, 0.8], [3.147, 6.775, 2.94], [11.153, 5.206, 2.734], [3.549, 12.682, 1.421], [1.372, 5.411, 12.091], [6.084, 9.767, 8.897], [0.971, 11.329, 13.816], [12.233, 6.087, 11.863], [9.625, 4.902, 4.611], [10.589, 11.993, 5.693], [7.208, 4.18, 9.862], [3.744, 6.796, 0.53], [12.719, 9.617, 12.305], [9.282, 2.06, 2.253], [5.646, 14.135, 3.769], [6.335, 1.179, 9.49], [4.769, 3.215, 11.97]], "S": [[4.826, 4.863, 0.201], [0.973, 4.591, 1.678], [6.089, 9.649, 6.649], [2.272, 14.156, 2.537], [10.595, 6.593, 1.077], [5.224, 12.117, 2.788], [7.798, 13.483, 7.785], [7.858, 14.141, 4.135], [10.622, 4.521, 12.305], [6.159, 6.383, 7.566], [11.273, 7.947, 12.655], [1.378, 8.155, 3.067], [5.133, 8.571, 0.375], [6.981, 2.993, 7.876], [13.766, 5.041, 13.131], [1.605, 11.135, 11.737], [4.935, 7.634, 4.044], [7.552, 2.415, 11.165], [8.999, 5.482, 9.695], [5.4, 1.706, 2.712], [5.397, 5.143, 10.706], [8.327, 3.171, 4.107], [2.527, 10.769, 0.982], [0.534, 13.517, 13.889], [8.201, 6.697, 4.523], [4.426, 13.896, 5.649], [8.241, 9.125, 1.923], [11.199, 11.242, 12.004], [12.85, 6.39, 3.582], [13.696, 9.927, 14.352], [4.11, 2.278, 9.791], [2.502, 3.624, 12.712]], "Sb": [[13.74, 3.232, 6.732], [2.303, 4.392, 3.718], [10.979, 10.587, 7.956], [10.697, 11.776, 0.051], [12.927, 0.661, 8.776], [1.768, 14.168, 8.056], [7.751, 13.363, 11.71], [0.208, 1.784, 10.967], [0.625, 4.846, 9.516], [12.854, 6.763, 9.349], [13.809, 11.707, 3.247], [2.723, 0.388, 10.675], [7.912, 11.264, 0.71], [11.444, 0.115, 5.231], [14.027, 13.364, 5.656], [9.449, 14.27, 13.86], [11.868, 8.435, 6.138], [9.648, 13.27, 9.484], [2.77, 5.544, 7.736], [2.884, 11.579, 8.377], [2.477, 8.387, 8.08], [7.909, 12.184, 5.66], [5.327, 12.195, 9.722], [14.28, 6.827, 1.556], [8.523, 7.025, 7.819], [13.783, 11.213, 8.45], [11.847, 1.14, 12.838], [3.42, 1.522, 1.212], [10.404, 1.693, 9.697], [11.667, 13.479, 2.434], [11.417, 10.204, 3.865], [0.179, 9.415, 6.293], [13.496, 0.71, 0.856], [0.661, 1.534, 4.696], [6.042, 5.677, 5.203], [6.586, 5.178, 1.912], [7.664, 10.525, 12.31], [10.974, 4.376, 6.903], [0.667, 5.687, 5.75], [13.31, 13.584, 11.266], [4.417, 8.309, 10.359], [0.082, 9.092, 10.364], [9.326, 1.967, 7.051], [3.761, 10.073, 6.054], [4.69, 10.65, 12.102], [3.195, 1.553, 6.287]], "Se": [[8.135, 3.679, 0.399], [7.9, 7.063, 13.003], [8.245, 8.999, 9.551], [2.195, 7.438, 13.208], [4.362, 14.034, 14.031], [11.604, 2.971, 2.157]]}}, "run_times": ["melt and quench on a learned NEP in LAMMPS, and an anneal on PET-MAD-S 1.6, 6 runs (98 to 102 atoms): 1,032 to 1,247 s each on 4 vCPUs (AMD EPYC).", "r²SCAN+rVV10 relaxation in VASP, 6 runs (98 to 102 atoms): 370 to 1,856 s each on 16 vCPUs (AMD EPYC, Intel Xeon).", "r²SCAN response to a field in VASP, 3 runs (98 to 102 atoms): 1,560 to 8,437 s each on 16 vCPUs (AMD EPYC, Intel Xeon).", "r²SCAN+rVV10 force constants in VASP, 3 runs (98 to 102 atoms): 547 to 672 s each on 16 vCPUs (AMD EPYC, Intel Xeon).", "r²SCAN+rVV10 elastic constants in VASP, 6 runs (98 to 102 atoms): 800 to 1,206 s each on 16 vCPUs (AMD EPYC, Intel Xeon).", "HSE06 levels in VASP, 4 runs (98 to 102 atoms): 152 to 298 s each on 16 vCPUs (AMD EPYC, Intel Xeon).", "r²SCAN optical spectrum in VASP, 4 runs (98 to 102 atoms): 427 to 944 s each on 16 vCPUs (AMD EPYC).", "r²SCAN response to a field in VASP, with no result: 3,586 s on 16 vCPUs (Intel Xeon)."]}